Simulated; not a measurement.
{"material": "amorphous SiO₂/largely crystalline HfO₂ with an oxide layer of 75% Pb and 25% Ta", "family": "dipole layers between amorphous silica and largely crystalline hafnia", "design": {"dopant": "Pb", "codopant": "Ta", "share": 25}, "added_cations_1e14_per_cm2": {"Pb": 5.44, "Ta": 1.81}, "method": "Learned potentials made this structure. NEP89 quenched the two films, and PET-MAD relaxed them, and then, with every mass set to 25 u, melted the middle of the stack at 5000 K, held it at 3200 K for 4.5 ps, cooled it to 1400 K in 9 ps and then to 100 K, and relaxed it. r²SCAN at 500 eV (PAW, Γ point, dipole correction) then relaxed it for up to 12 steps, towards 0.12 eV/Å. Atoms tagged 0 stayed where the potentials put them, and those tagged 2 moved as one body. The undoped stacks' and crystalline oxides' values were calculated beforehand in the DFT code, with the same PAW files. A threshold shift is the vacuum step of a blank, which is the same stack with a layer of HfO₂, less this stack's.", "check_against_measurements": "This method missed its check: for six elements, differences between mean shifts were 0.32 V off, where 0.25 was allowed and predicting no change gives 0.44. That supports a large change's direction, and not its size. The other quantities are unchecked. No measured shift was compared for Pb.", "limits": "There is no silicon channel, gate metal or fixed charge, and the layer was put at the interface by hand. The potentials have no explicit long-range electrostatics. PET-MAD's energies favour large dipoles more than r²SCAN's do, so it probably exaggerates differences between layers. The slab's free faces can set its gap. The melt's height is fixed by an assumed volume for each oxide, which the added thickness mostly repeats.", "note": "This is one small glass. Its step scatters from glass to glass by 0.6 to 1.2 V, depending on the layer, so only the mean of many is a prediction. A state's shares are as the DFT code divides it among the atoms, and another division would give other shares.", "zero_of_the_shifts": "The blank only adds HfO₂ to HfO₂, which should shift nothing, yet its vacuum step lies 0.26 ± 0.05 V from that of the stack with no layer, for an unknown cause. So the zero of these shifts is unsure by about that much, and those from the blank were mostly more negative than the measured ones.", "threshold_shift_of_all_cells_V": {"mean": -0.718, "standard_error": 0.073, "cells": 128, "mean_from_the_stack_with_no_layer": -0.453}, "r2SCAN": {"vacuum_step_hafnia_less_silica_eV": -1.866, "slab_gap_eV": 3.808, "highest_filled_state_shares": {"O": 0.81, "Si": 0.02, "Hf": 0.01, "Pb": 0.15, "Ta": 0.01}, "lowest_empty_state_shares": {"O": 0.4, "Si": 0.02, "Hf": 0.03, "Pb": 0.51, "Ta": 0.04}, "threshold_shift_V": 0.321, "largest_force_left_eV_per_angstrom": 0.116, "dopants": {"Pb": {"effective_coordination_number": 3.87, "oxygen_bond_angstrom": 2.366, "share_of_its_oxygens_on_Si": 0.45, "share_of_its_oxygens_on_Hf": 0.5}, "Ta": {"effective_coordination_number": 4.14, "oxygen_bond_angstrom": 1.875, "share_of_its_oxygens_on_Si": 0.11, "share_of_its_oxygens_on_Hf": 0.44}}, "Si_O_Si_bridges": 43, "oxygens_on_one_Si": 10, "O_O_bonds": 0}, "structure_from_the_learned_potentials": {"cell_angstrom": [10.5, 10.5, 30.0], "elements": "O Si Si Si O O O Si O O O O O O O Si O O Si Si O O Si O O Si O O Si O Si O Si O Si O O O Si O O O O O Si Si O O O Si O O O O Si O O Si O O O O O Si O Si O Si Si Si O O O O O Hf O Hf O O Hf Hf Hf Hf Hf O O O Hf O O O O Hf O Hf O O O O O O O O O O O O O Hf O Hf Hf O Hf Hf O O O O Hf Hf O O O Hf O O Hf O Hf Hf Hf O O O Hf O O O O Hf O O Pb O Pb O O O Ta O O Pb Pb Pb O Ta Pb O O O O", "tags": "1110101001101010110001001000111010000111111011110110101010000101001110101111211111112121212222212212122212221221222111112111222111222211221221211111111111111111111", "positions_angstrom": [[9.418, 5.104, 13.076], [7.083, 8.522, 10.536], [2.948, 7.318, 11.105], [6.634, 8.382, 7.624], [6.302, 5.432, 11.811], [3.826, 2.789, 8.939], [7.506, 6.952, 10.268], [9.465, 2.589, 8.391], [0.504, 2.255, 7.928], [10.314, 2.674, 18.939], [1.909, 6.958, 9.933], [0.215, 10.23, 7.885], [5.842, 8.929, 11.487], [9.564, 5.928, 6.204], [8.247, 9.368, 11.202], [0.152, 10.073, 6.25], [10.45, 3.017, 11.765], [8.324, 4.325, 10.754], [8.408, 1.641, 5.955], [4.251, 2.934, 7.399], [5.741, 6.997, 7.625], [3.947, 9.801, 12.998], [5.97, 5.375, 7.546], [7.142, 5.053, 6.483], [5.155, 3.416, 10.937], [5.689, 0.572, 6.217], [8.088, 7.968, 7.08], [10.138, 7.206, 8.514], [10.399, 1.588, 10.974], [1.705, 4.772, 12.776], [7.15, 5.355, 10.39], [8.391, 1.663, 7.589], [4.052, 2.321, 10.475], [6.766, 9.087, 9.066], [2.854, 0.858, 6.262], [1.548, 0.157, 5.59], [4.211, 0.313, 5.547], [1.2, 1.035, 10.111], [0.298, 7.022, 9.988], [4.179, 4.222, 13.129], [4.485, 0.766, 10.768], [1.635, 9.82, 14.254], [2.79, 2.711, 11.438], [4.683, 4.481, 7.1], [9.709, 4.509, 11.617], [2.823, 8.873, 13.773], [3.323, 8.052, 15.117], [9.276, 1.953, 9.863], [3.076, 2.492, 6.337], [4.839, 4.796, 11.747], [2.338, 2.464, 14.017], [6.43, 4.784, 8.982], [10.439, 5.6, 10.661], [9.149, 4.119, 7.995], [2.676, 3.527, 12.84], [2.651, 0.53, 7.872], [2.454, 7.654, 12.659], [9.586, 7.378, 6.981], [9.504, 0.503, 5.556], [8.792, 3.213, 5.556], [6.974, 1.133, 5.366], [3.521, 8.755, 10.59], [6.045, 9.573, 6.711], [4.456, 9.768, 11.447], [5.433, 1.809, 7.253], [8.686, 4.574, 6.501], [10.111, 0.354, 11.967], [9.663, 9.262, 11.954], [7.404, 3.744, 17.33], [1.196, 0.878, 8.506], [3.926, 6.004, 11.151], [10.424, 8.464, 6.084], [6.634, 8.168, 18.79], [1.411, 1.435, 16.753], [1.385, 2.667, 21.069], [8.433, 6.861, 18.92], [10.159, 1.379, 22.819], [3.16, 3.566, 20.469], [5.043, 8.006, 21.001], [8.284, 5.061, 17.681], [1.33, 1.163, 18.76], [10.374, 3.912, 20.471], [10.07, 9.419, 20.475], [6.694, 9.537, 20.426], [6.659, 5.158, 24.207], [1.643, 7.032, 17.338], [4.91, 9.11, 24.572], [4.975, 2.675, 21.023], [4.91, 7.742, 23.101], [1.747, 4.953, 19.963], [3.154, 3.908, 22.622], [6.658, 6.626, 22.813], [10.162, 3.908, 22.625], [10.158, 5.157, 24.21], [3.156, 1.379, 22.816], [8.499, 1.497, 19.107], [4.906, 3.861, 24.572], [1.411, 9.107, 24.573], [9.853, 1.151, 14.743], [10.158, 6.627, 22.817], [4.771, 10.383, 20.15], [1.41, 3.86, 24.584], [1.408, 1.05, 24.634], [8.408, 1.053, 24.633], [2.962, 2.324, 18.975], [8.405, 6.305, 24.631], [6.666, 3.906, 22.624], [4.91, 1.051, 24.626], [6.939, 5.83, 19.947], [4.909, 2.492, 23.101], [6.666, 9.155, 22.618], [3.082, 9.344, 20.449], [1.408, 7.742, 23.099], [1.407, 6.303, 24.631], [8.409, 7.744, 23.099], [1.192, 6.776, 19.26], [6.958, 0.282, 18.765], [0.298, 3.895, 15.462], [4.955, 9.441, 16.99], [3.202, 7.633, 19.292], [10.158, 10.404, 24.205], [3.184, 8.309, 17.168], [1.312, 7.969, 20.961], [9.892, 5.704, 19.765], [3.16, 6.628, 22.817], [6.661, 10.407, 24.203], [10.161, 9.156, 22.618], [9.965, 0.175, 18.753], [6.461, 3.977, 20.531], [8.351, 8.086, 20.837], [1.408, 2.494, 23.108], [8.41, 2.496, 23.106], [3.158, 10.403, 24.203], [8.414, 3.862, 24.583], [2.586, 9.94, 18.325], [8.388, 3.0, 20.777], [3.157, 5.156, 24.208], [6.662, 1.378, 22.814], [4.707, 6.847, 17.417], [4.91, 6.304, 24.634], [8.412, 9.11, 24.575], [5.126, 6.773, 19.408], [3.158, 9.155, 22.616], [1.404, 0.009, 20.531], [8.132, 5.869, 15.3], [8.423, 0.196, 20.788], [7.662, 1.493, 14.898], [8.201, 2.34, 16.993], [10.124, 8.072, 18.954], [0.016, 8.294, 10.958], [6.62, 8.556, 16.609], [6.262, 7.302, 15.228], [6.675, 3.173, 18.703], [4.601, 5.708, 15.44], [10.276, 9.352, 15.384], [4.886, 1.024, 18.073], [7.463, 9.953, 15.784], [0.849, 2.208, 15.183], [0.671, 5.957, 14.182], [9.559, 8.652, 13.427], [6.47, 4.198, 16.07], [4.593, 4.951, 19.987], [8.277, 7.579, 16.999]]}, "structure_after_r2SCAN": {"cell_angstrom": [10.5, 10.5, 30.0], "elements": "O Si Si Si O O O Si O O O O O O O Si O O Si Si O O Si O O Si O O Si O Si O Si O Si O O O Si O O O O O Si Si O O O Si O O O O Si O O Si O O O O O Si O Si O Si Si Si O O O O O Hf O Hf O O Hf Hf Hf Hf Hf O O O Hf O O O O Hf O Hf O O O O O O O O O O O O O Hf O Hf Hf O Hf Hf O O O O Hf Hf O O O Hf O O Hf O Hf Hf Hf O O O Hf O O O O Hf O O Pb O Pb O O O Ta O O Pb Pb Pb O Ta Pb O O O O", "tags": "1110101001101010110001001000111010000111111011110110101010000101001110101111211111112121212222212212122212221221222111112111222111222211221221211111111111111111111", "positions_angstrom": [[9.513, 5.176, 12.99], [7.178, 8.527, 10.499], [3.134, 7.242, 10.875], [6.634, 8.382, 7.624], [6.362, 5.407, 11.774], [3.826, 2.789, 8.939], [7.565, 6.949, 10.252], [9.465, 2.589, 8.391], [0.504, 2.255, 7.928], [10.276, 3.217, 18.597], [1.99, 7.01, 9.771], [0.215, 10.23, 7.885], [6.024, 8.989, 11.545], [9.564, 5.928, 6.204], [8.433, 9.361, 10.961], [0.152, 10.073, 6.25], [10.497, 3.014, 11.746], [8.406, 4.353, 10.711], [8.408, 1.641, 5.955], [4.251, 2.934, 7.399], [5.741, 6.997, 7.625], [3.885, 9.886, 12.718], [5.97, 5.375, 7.546], [7.142, 5.053, 6.483], [5.295, 3.306, 10.917], [5.689, 0.572, 6.217], [8.088, 7.968, 7.08], [10.138, 7.206, 8.514], [10.419, 1.573, 10.971], [1.758, 4.767, 12.657], [7.213, 5.358, 10.35], [8.391, 1.663, 7.589], [4.15, 2.264, 10.426], [6.766, 9.087, 9.066], [2.854, 0.858, 6.262], [1.548, 0.157, 5.59], [4.211, 0.313, 5.547], [1.214, 1.017, 10.109], [0.384, 7.01, 9.946], [4.245, 4.25, 13.033], [4.618, 0.71, 10.571], [1.442, 9.67, 13.773], [2.914, 2.636, 11.423], [4.683, 4.481, 7.1], [9.809, 4.525, 11.551], [2.797, 8.916, 13.455], [3.355, 8.321, 14.874], [9.291, 1.952, 9.867], [3.076, 2.492, 6.337], [4.925, 4.723, 11.633], [2.397, 2.553, 13.985], [6.43, 4.784, 8.982], [10.582, 5.55, 10.561], [9.149, 4.119, 7.995], [2.757, 3.548, 12.759], [2.651, 0.53, 7.872], [2.69, 7.583, 12.432], [9.586, 7.378, 6.981], [9.504, 0.503, 5.556], [8.792, 3.213, 5.556], [6.974, 1.133, 5.366], [3.843, 8.616, 10.359], [6.045, 9.573, 6.711], [4.599, 9.734, 11.272], [5.433, 1.809, 7.253], [8.686, 4.574, 6.501], [10.136, 0.335, 11.958], [9.716, 9.241, 11.916], [7.468, 4.311, 16.944], [1.196, 0.878, 8.506], [4.015, 5.859, 10.892], [10.424, 8.464, 6.084], [6.609, 8.68, 18.407], [1.31, 1.695, 16.536], [1.355, 3.174, 20.68], [8.405, 7.384, 18.526], [10.119, 1.943, 22.454], [3.134, 4.107, 20.094], [5.004, 8.546, 20.635], [8.316, 5.634, 17.321], [1.293, 1.714, 18.558], [10.337, 4.461, 20.114], [10.017, 9.946, 20.124], [6.66, 10.074, 20.052], [6.619, 5.722, 23.843], [1.546, 7.597, 17.002], [4.87, 9.674, 24.208], [4.941, 3.216, 20.658], [4.87, 8.306, 22.737], [1.699, 5.478, 19.621], [3.114, 4.471, 22.257], [6.619, 7.189, 22.448], [10.122, 4.471, 22.26], [10.118, 5.72, 23.846], [3.117, 1.942, 22.452], [8.459, 2.042, 18.751], [4.866, 4.424, 24.208], [1.371, 9.67, 24.209], [9.838, 1.619, 14.464], [10.118, 7.19, 22.453], [4.755, 10.93, 19.799], [1.371, 4.424, 24.22], [1.368, 1.613, 24.27], [8.369, 1.617, 24.268], [2.942, 2.891, 18.578], [8.365, 6.868, 24.267], [6.626, 4.469, 22.26], [4.87, 1.615, 24.262], [6.92, 6.358, 19.59], [4.869, 3.056, 22.736], [6.626, 9.719, 22.254], [3.071, 9.855, 20.081], [1.368, 8.305, 22.734], [1.368, 6.867, 24.267], [8.369, 8.307, 22.735], [1.138, 7.302, 18.926], [6.944, 0.795, 18.366], [0.464, 4.328, 15.428], [4.91, 9.921, 16.654], [3.17, 8.118, 18.956], [10.119, 10.967, 23.84], [3.164, 8.767, 16.871], [1.275, 8.498, 20.605], [9.849, 6.254, 19.442], [3.12, 7.191, 22.452], [6.621, 10.97, 23.839], [10.121, 9.72, 22.253], [9.941, 0.715, 18.458], [6.435, 4.506, 20.153], [8.306, 8.627, 20.485], [1.368, 3.058, 22.744], [8.371, 3.06, 22.741], [3.118, 10.967, 23.839], [8.374, 4.425, 24.218], [2.599, 10.445, 18.064], [8.353, 3.524, 20.438], [3.118, 5.719, 23.844], [6.622, 1.941, 22.449], [4.641, 7.274, 17.097], [4.87, 6.867, 24.27], [8.372, 9.674, 24.21], [5.112, 7.284, 19.058], [3.118, 9.719, 22.252], [1.376, 0.52, 20.243], [8.152, 6.533, 14.737], [8.36, 0.737, 20.439], [7.671, 2.122, 14.53], [8.269, 2.895, 16.639], [10.075, 8.61, 18.6], [0.137, 8.184, 11.062], [6.62, 9.133, 16.233], [6.229, 7.869, 14.886], [6.722, 3.73, 18.322], [4.649, 6.177, 15.103], [10.199, 9.745, 15.196], [4.828, 1.532, 17.686], [7.411, 10.536, 15.387], [0.818, 2.608, 15.039], [0.817, 6.132, 14.02], [9.347, 8.682, 13.388], [6.541, 4.717, 15.679], [4.573, 5.474, 19.629], [8.286, 8.17, 16.6]]}, "run_times": ["melt and quench of 2 cells with the learned potential PET-MAD, 64 runs (163 atoms): 2,686 to 6,185 s each on 4 vCPUs (AMD EPYC).", "r²SCAN relaxation, 128 runs (163 atoms): 104 to 767 s each on 16 vCPUs (AMD EPYC, Intel Xeon).", "HSE06 single point, 4 runs (163 atoms): 394 to 766 s each on 16 vCPUs (AMD EPYC, Intel Xeon)."]}